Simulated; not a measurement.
{"formula": "YFe4P2", "space_group": "P4_2/mnm", "property": "magnetic ground state among collinear orders", "method": {"name": "r²SCAN", "program": "dft", "known_error": "On metals of V to Ni other than oxides and halides in our tests, it told rightly whether a magnet has a net moment or is an antiferromagnet in 82 of 96, made strong magnets' net moments 14% too large on average, and gave moments to 13 of 22 that have no magnetic order. Its competing phases and elements may have used any of our builds. Put on one zero, their energies agreed within 0.13 meV per atom in nine of ten, but about one magnetic run in fifty ended in another state."}, "notes": ["The moments are spins alone, and a site's is that within a sphere whose radius is about 0.4 of its atom's shortest bond.", "Moments that are too large can reverse the polarisation's sign, as they do in iron.", "r²SCAN puts the magnetic metals Cr, Fe and Co too low in energy beside many of their compounds, so one that has been made can seem unstable, most of all where that element is among its competing phases.", "In our tests r²SCAN made most magnetic metals' net moments too large, a few by over half. A weak moment can be several times too large, and even a large one may not be real."], "caution": "Some of these results are doubtful; see the notes after them.", "structure": {"cell": {"a": 7.343, "c": 3.604}, "sites": [["Y", "2a", 0, 0, 0], ["Fe", "8i", 0.1583, 0.5838, 0], ["P", "4f", 0.2852, 0.2852, 0]], "relaxed_in": "r²SCAN", "starting_structure": "a calculated one, made by putting other elements into a structure from the Materials Project or the Crystallography Open Database and relaxing it with the learned potential PET-OMat"}, "values": {"magnetic_order": "ferromagnetic", "kind_of_order_is_decided_in_this_method": true, "net_moment_μB_per_formula_unit": 10.3, "magnetisation_T": 1.24, "site_moments_μB": {"Y": -0.13, "Fe": 2.7}, "spin_polarisation_at_fermi_level_percent": -67, "list_of_orders": [{"order": "parallel spins", "energy_meV_per_magnetic_atom": 0}, {"order": "spins opposed in none of the Fe–Fe pairs at 2.59 Å, none at 2.63 Å and all at 2.68 Å", "energy_meV_per_magnetic_atom": 65}, {"order": "spins opposed in none of the Fe–Fe pairs at 2.59 Å, none at 2.63 Å and half at 2.68 Å", "energy_meV_per_magnetic_atom": 68}, {"order": "spins opposed in half of the Fe–Fe pairs at 2.59 Å, none at 2.63 Å and none at 2.68 Å", "energy_meV_per_magnetic_atom": 114}, {"order": "spins opposed in all of the Fe–Fe pairs at 2.59 Å, none at 2.63 Å and all at 2.68 Å", "energy_meV_per_magnetic_atom": 292}]}, "ground_state": {"method": "r²SCAN", "program": "dft", "energy_above_hull_meV_per_atom": 40}, "notes_on_the_results": {"notes": ["By their coarse meshes of k-points, the list's energies can be several meV off.", "The polarisation is averaged over about 0.1 eV, and is negative since it favours the minority spin.", "This is the lowest state found from 18 collinear starts. The list's distances and energies, per Fe, are from rougher runs with fewer k-points, on the structure relaxed from parallel spins. With the two compared states relaxed and with the full k-points, the best other state lies 45 meV per Fe higher. The list leaves out further states, from +125 up.", "The best other state, which lay at +65 meV per Fe in the rougher runs, has relaxed into a structure that differs from the ground state's by a strain of up to 3.5% and shifts of up to 0.05 Å. A start with parallel spins that is relaxed from there reaches no clearly lower form."]}}